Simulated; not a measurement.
{"formula": "RbTlO2", "space_group": "R-3m", "property": "effective masses", "method": {"name": "r²SCAN without spin–orbit coupling or phonons, as the bare bands' conductivity masses, averaged over each edge's carriers at 300 K", "program": "The DFT code and BoltzTraP2 26.3.1", "known_error": "In our tests against HSE06 with spin–orbit coupling, r²SCAN's mean masses were 8% off for the electrons of 12 semiconductors and 13% off for the holes of nine, which were mostly too light."}, "notes": ["A carrier's mass is the harmonic mean over directions.", "The distance to the next band is the least at one k-point, among the states within 0.1 eV of the edge.", "Spin–orbit coupling on its heavy atoms can change the masses markedly.", "Coordinates of k are in the reciprocal axes of the conventional cell.", "The remaining notes are on the crystal's structure and ground state.", "The gap in r²SCAN is typically 20 to 30% too narrow, by our tests."], "values": {"electron_mass_mₑ": 0.32, "electron_masses_by_direction_mₑ": {"in the ab plane": 0.3, "along c": 0.37}, "electron_density_of_states_mass_mₑ": 0.31, "effective_density_of_conduction_states_at_300_K_per_cm3": 4.3e+18, "conduction_bottom_at": "Γ", "distance_to_the_next_conduction_band_eV": 4.23, "hole_mass_mₑ": 2.0, "hole_masses_by_direction_mₑ": {"in the ab plane": 1.6, "along c": 4.3}, "hole_density_of_states_mass_mₑ": 7.9, "effective_density_of_valence_states_at_300_K_per_cm3": 5.6e+20, "valence_top_at": "zone-boundary point k = (0.5, 0, 0.5)", "distance_to_the_next_valence_band_eV": 0.0}, "structure": {"cell": {"a": 3.484, "c": 19.192}, "sites": [["Rb", "3a", 0, 0, 0], ["Tl", "3b", 0, 0, 0.5], ["O", "6c", 0, 0, 0.2281]], "relaxed_in": "r²SCAN", "starting_structure": "a calculated one from the Materials Project"}, "ground_state": {"method": "r²SCAN", "program": "dft", "energy_above_hull_meV_per_atom": 0, "magnetic_order": "none"}, "run_times": {"this_property": ["r²SCAN single point with band energies, 5 runs (4 atoms, 196 k-points): from 4 s (bands at 98 k-points) to 8 s (bands at 255 k-points) on 4 vCPUs (AMD EPYC), summing to 29 s.", "BoltzTraP2, band interpolation and Boltzmann transport (4 atoms, 3 bands, 605 irreducible k-points): 13 s on 4 vCPUs (AMD EPYC).", "Together these used 2.8 vCPU-minutes."]}}